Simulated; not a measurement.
{"formula": "Sc5Zr4N10", "space_group": "C2/m", "property": "Bader charges", "method": {"name": "r²SCAN, with Bader's analysis of the density", "program": "our DFT code", "known_error": "In our tests on over 100 crystals, our DFT code's and VASP's mean charges of an element differed by 0.01 e in the median, and by about 0.3 e at most, in perchlorates, where our DFT code's match a calculation with all the electrons."}, "notes": ["Sites are numbered by element in the order of the structure's list, and are given only where an element's atoms differ by 0.05 e or more.", "A Bader charge is not an oxidation state: in a salt it's usually smaller, and in an alloy it also counts how the atoms share the space.", "Our own script averages the atoms' charges, and gives any maximum of the density on a bond between two like atoms of a non-metal or metalloid to those atoms.", "Electrons between the atoms, as in an electride, count as an atom's unless the density has a maximum there."], "values": {"mean_charges_e": {"Sc": 1.86, "Zr": 2.27, "N": -1.84}, "charges_of_unlike_sites_e": {"N1": -1.89, "N2": -1.7, "N3": -1.89, "N4": -1.89, "N5": -1.8, "N6": -1.8}, "mean_basin_volumes_Å3": {"Sc": 8.8, "Zr": 10.9, "N": 14.4}}, "structure": {"cell": {"a": 10.162, "b": 4.477, "c": 10.151, "beta": 90.08}, "sites": [["Sc", "2a", 0, 0, 0], ["Sc", "4i", 0.302, 0, 0.0963], ["Sc", "4i", 0.3998, 0, 0.7992], ["Zr", "4i", 0.0931, 0, 0.6952], ["Zr", "4i", 0.1999, 0, 0.4029], ["N", "2b", 0, 0.5, 0], ["N", "2c", 0, 0, 0.5], ["N", "4i", 0.0995, 0, 0.2029], ["N", "4i", 0.199, 0, 0.9003], ["N", "4i", 0.2837, 0, 0.6041], ["N", "4i", 0.3939, 0, 0.2875]], "relaxed_in": "r²SCAN", "starting_structure": "a calculated one from the Materials Project"}, "ground_state": {"method": "r²SCAN", "program": "our DFT code", "energy_above_hull_meV_per_atom": 45, "magnetic_order": "none"}, "run_times": {"this_property": ["Our DFT code, r²SCAN single point with Bader charges (19 atoms, 384 k-points): 13 s on 16 vCPUs (AMD EPYC)."]}}